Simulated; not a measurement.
{"formula": "BiAlIrO6", "space_group": "P-31c", "property": "magnetic ground state among collinear orders", "method": {"name": "r²SCAN", "program": "dft", "known_error": "On insulators without a U in our tests, it told rightly whether a magnet has a net moment or is an antiferromagnet in 124 of 135, missed measured ordered moments by 0.4 μB on average, and gave an order to 9 of 22 that really have none. Its competing phases and elements may have used one too. Put on one zero, their energies agreed within 0.13 meV per atom in nine of ten, but about one magnetic run in fifty ended in another state."}, "notes": ["The moments are spins alone, and a site's is that within a sphere whose radius is about 0.4 of its atom's shortest bond. That holds only a third to three quarters of a 4d or 5d ion's spin.", "The values with spin–orbit coupling rest on a further run, with no atom moved and the spins started along c. All the others leave it out.", "The magnetic orders were compared without spin–orbit coupling, which is strong on Ir, and can change which is lowest."], "caution": "Some of these results are doubtful; see the notes after them.", "structure": {"cell": {"a": 5.059, "c": 9.834}, "sites": [["Bi", "2b", 0, 0, 0], ["Al", "2c", "1/3", "2/3", 0.25], ["Ir", "2d", "2/3", "1/3", 0.25], ["O", "12i", 0.0043, 0.3724, 0.1434]], "relaxed_in": "r²SCAN", "starting_structure": "a calculated one from the Alexandria database"}, "values": {"magnetic_order": "antiferromagnetic", "kind_of_order_is_decided_in_this_method": true, "net_moment_μB_per_formula_unit": 0.0, "site_moments_μB": {"Ir": [1.01, -1.01], "O": [0.15, -0.15]}, "with_spin_orbit": {"sizes_of_spin_moments_μB": {"Ir": 0.9, "O": 0.13}}, "without_it_on_the_same_k_points": {"sizes_of_spin_moments_μB": {"Ir": 1.01, "O": 0.15}}, "list_of_orders": [{"order": "the ground state's order (spins opposed in 2/3 of the Ir–Ir pairs at 5.06 Å and 1/3 at 5.69 Å)", "energy_meV_per_magnetic_atom": -79}, {"order": "spins opposed in 2/3 of the Ir–Ir pairs at 5.06 Å and half at 5.69 Å", "energy_meV_per_magnetic_atom": -72}, {"order": "spins opposed in none of the Ir–Ir pairs at 5.06 Å and all at 5.69 Å", "energy_meV_per_magnetic_atom": -70}, {"order": "spins opposed in 2/3 of the Ir–Ir pairs at 5.06 Å and 2/3 at 5.69 Å", "energy_meV_per_magnetic_atom": -65}, {"order": "parallel spins", "energy_meV_per_magnetic_atom": 0}]}, "ground_state": {"method": "r²SCAN", "program": "dft", "energy_above_hull_meV_per_atom": 24}, "notes_on_the_results": {"notes": ["By their coarse meshes of k-points, the list's energies can be several meV off.", "Spins are opposed in 2/3 of the Ir–Ir pairs at 5.06 Å and in 1/3 at 5.72 Å. The spins form (100) layers 1.5 to 2.9 Å apart, two up and two down.", "This is the lowest state found from nine collinear starts. The list's distances and energies, per Ir, are from rougher runs with fewer k-points, on the structure relaxed from parallel spins. With the two compared states relaxed and with the full k-points, this state lies 84 meV per Ir below parallel spins. The list leaves out further states, from −30 up.", "Without a U, the gap in r²SCAN of a compound with moments on an open d shell can be several times too narrow."]}}